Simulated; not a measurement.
{"material": "amorphous SiO₂/largely crystalline HfO₂ with an oxide layer of 75% Ce and 25% V", "family": "dipole layers between amorphous silica and largely crystalline hafnia", "design": {"dopant": "V", "codopant": "Ce", "share": 75}, "added_cations_1e14_per_cm2": {"Ce": 5.44, "V": 1.81}, "method": "Learned potentials made this structure. NEP89 quenched the two films, and PET-MAD relaxed them, and then, with every mass set to 25 u, melted the middle of the stack at 5000 K, held it at 3200 K for 4.5 ps, cooled it to 1400 K in 9 ps and then to 100 K, and relaxed it. r²SCAN at 500 eV (PAW, Γ point, dipole correction) then relaxed it for up to 12 steps, towards 0.12 eV/Å. Atoms tagged 0 stayed where the potentials put them, and those tagged 2 moved as one body. The undoped stacks' and crystalline oxides' values were calculated beforehand in the DFT code, with the same PAW files. A threshold shift is the vacuum step of a blank, which is the same stack with a layer of HfO₂, less this stack's.", "check_against_measurements": "This method missed its check: for six elements, differences between mean shifts were 0.32 V off, where 0.25 was allowed and predicting no change gives 0.44. That supports a large change's direction, and not its size. The other quantities are unchecked. No measured shift was compared for Ce. No measured shift was compared for V.", "limits": "There is no silicon channel, gate metal or fixed charge, and the layer was put at the interface by hand. The potentials have no explicit long-range electrostatics. PET-MAD's energies favour large dipoles more than r²SCAN's do, so it probably exaggerates differences between layers. The slab's free faces can set its gap. The melt's height is fixed by an assumed volume for each oxide, which the added thickness mostly repeats.", "note": "This is one small glass. Its step scatters from glass to glass by 0.6 to 1.2 V, depending on the layer, so only the mean of many is a prediction. A state's shares are as the DFT code divides it among the atoms, and another division would give other shares.", "zero_of_the_shifts": "The blank only adds HfO₂ to HfO₂, which should shift nothing, yet its vacuum step lies 0.26 ± 0.05 V from that of the stack with no layer, for an unknown cause. So the zero of these shifts is unsure by about that much, and those from the blank were mostly more negative than the measured ones.", "threshold_shift_of_all_cells_V": {"mean": -0.461, "standard_error": 0.061, "cells": 122, "mean_from_the_stack_with_no_layer": -0.198}, "r2SCAN": {"vacuum_step_hafnia_less_silica_eV": 0.92, "slab_gap_eV": 0.664, "highest_filled_state_shares": {"Si": 0.0, "O": 0.95, "Hf": 0.04, "Ce": 0.01, "V": 0.0}, "lowest_empty_state_shares": {"Si": 0.02, "O": 0.24, "Hf": 0.0, "Ce": 0.05, "V": 0.69}, "threshold_shift_V": -1.316, "largest_force_left_eV_per_angstrom": 0.062, "dopants": {"Ce": {"effective_coordination_number": 5.11, "oxygen_bond_angstrom": 2.242, "share_of_its_oxygens_on_Si": 0.21, "share_of_its_oxygens_on_Hf": 0.79}, "V": {"effective_coordination_number": 4.32, "oxygen_bond_angstrom": 1.746, "share_of_its_oxygens_on_Si": 0.56, "share_of_its_oxygens_on_Hf": 0.44}}, "Si_O_Si_bridges": 42, "oxygens_on_one_Si": 12, "O_O_bonds": 0}, "structure_from_the_learned_potentials": {"cell_angstrom": [10.5, 10.5, 31.0], "elements": "Si O O Si Si Si Si O O Si Si O Si O O O O O O Si O O Si O O O O Si O Si O Si O O O O O O Si O O O Si O Si O Si Si O Si O Si Si O O Si O O O O O O O Si O Si O O O O O O O O O O Hf O O O O O O Hf Hf O Hf Hf Hf Hf O Hf O O Hf Hf Hf O O O O O O Hf Hf O O O O O O O Hf O O Hf O O O O O Hf O Hf O O O O O O O Hf O Hf O Hf Hf O O O Hf O Hf Hf O O Ce O O O Ce O Ce Ce O O O V Ce O O O O O O O Ce O V", "tags": "1110011111001010100011011001101010001010101110000111001010011011011101011112112112111111121112112111212211211121221112212111221212211211211122111111111111111111111111111", "positions_angstrom": [[4.9, 0.773, 13.373], [3.716, 4.729, 10.711], [9.286, 5.032, 13.415], [3.596, 3.694, 6.801], [5.059, 10.08, 8.62], [6.471, 5.979, 15.822], [3.567, 5.291, 14.738], [4.407, 0.07, 18.909], [6.2, 1.588, 12.724], [7.753, 5.538, 13.224], [6.963, 6.134, 8.388], [6.933, 4.547, 8.678], [0.174, 9.996, 11.331], [4.485, 0.013, 5.41], [1.266, 2.378, 12.754], [4.47, 0.942, 7.924], [9.685, 0.102, 12.45], [0.477, 1.61, 8.068], [4.698, 9.013, 7.473], [1.615, 8.083, 7.259], [5.785, 5.916, 11.365], [10.265, 5.811, 9.527], [4.222, 6.594, 6.753], [10.207, 3.735, 11.279], [7.703, 3.216, 11.015], [10.227, 4.294, 7.41], [6.672, 10.283, 8.787], [4.68, 8.88, 11.414], [4.015, 5.566, 13.216], [5.058, 1.201, 6.407], [6.808, 4.202, 13.176], [3.952, 9.093, 6.009], [10.055, 10.449, 9.897], [4.401, 7.62, 5.473], [2.312, 8.982, 6.05], [0.42, 6.954, 7.187], [0.016, 1.209, 15.066], [8.428, 6.353, 7.685], [4.051, 3.364, 9.896], [5.656, 6.439, 7.496], [0.296, 8.408, 11.553], [4.059, 3.789, 8.348], [2.363, 1.567, 11.85], [3.114, 2.214, 10.584], [7.043, 3.177, 9.545], [4.502, 2.638, 5.956], [7.608, 0.792, 7.888], [0.862, 3.185, 7.885], [8.03, 2.126, 8.76], [6.846, 7.102, 11.129], [7.174, 6.999, 16.83], [0.674, 4.813, 10.438], [9.959, 5.845, 7.926], [2.048, 3.235, 6.784], [8.092, 6.567, 11.991], [10.395, 0.1, 8.321], [7.074, 7.212, 9.565], [1.39, 3.783, 9.311], [3.802, 5.15, 6.152], [7.668, 9.556, 16.035], [4.411, 9.67, 10.028], [8.996, 0.065, 7.459], [2.081, 7.939, 17.314], [4.193, 5.928, 11.678], [0.916, 9.347, 8.06], [7.254, 2.805, 12.498], [5.545, 2.716, 9.99], [6.257, 8.51, 11.606], [6.688, 1.162, 6.572], [1.344, 5.612, 11.661], [2.917, 7.122, 7.668], [7.063, 6.42, 14.363], [2.155, 6.043, 14.98], [1.425, 3.594, 21.124], [5.169, 5.178, 18.561], [6.818, 0.272, 25.59], [4.882, 3.465, 19.559], [9.55, 7.998, 18.481], [8.748, 6.048, 23.95], [7.423, 1.692, 16.005], [0.838, 8.668, 20.916], [10.012, 4.008, 23.208], [7.321, 6.458, 19.919], [8.252, 1.06, 19.772], [0.781, 4.923, 16.305], [3.818, 4.957, 20.7], [2.835, 0.98, 19.933], [5.258, 6.472, 21.065], [0.192, 2.364, 22.196], [5.346, 5.848, 24.459], [1.559, 10.472, 18.675], [5.741, 2.218, 22.503], [2.119, 6.838, 19.495], [3.659, 9.44, 24.418], [5.485, 9.842, 20.506], [10.401, 5.946, 22.659], [7.685, 7.626, 23.244], [3.811, 10.346, 21.506], [4.322, 8.804, 16.397], [2.424, 0.614, 15.916], [6.73, 4.85, 25.433], [2.998, 2.74, 19.029], [0.45, 7.549, 23.714], [5.578, 9.891, 24.399], [0.981, 8.468, 19.014], [6.624, 8.396, 21.507], [7.492, 2.715, 23.5], [6.395, 6.062, 22.709], [4.041, 2.444, 21.347], [10.251, 4.772, 18.07], [2.07, 2.511, 23.334], [9.154, 7.603, 21.802], [2.822, 0.583, 23.162], [6.144, 7.919, 24.57], [6.295, 1.348, 20.484], [8.229, 8.269, 20.053], [7.721, 2.919, 18.448], [6.464, 0.304, 22.782], [4.704, 4.135, 23.436], [9.352, 0.902, 18.142], [3.592, 6.58, 24.962], [2.988, 4.066, 22.464], [3.977, 7.315, 22.321], [0.482, 0.896, 17.131], [8.627, 9.306, 23.861], [9.971, 0.84, 23.305], [3.784, 7.509, 11.429], [8.983, 2.435, 25.539], [2.43, 5.189, 17.439], [1.919, 5.674, 22.927], [4.539, 1.326, 23.986], [1.974, 2.289, 14.838], [3.365, 3.71, 14.994], [8.26, 0.964, 24.42], [9.01, 10.078, 20.87], [10.3, 9.354, 22.541], [8.384, 4.091, 24.635], [6.4, 3.941, 20.853], [1.435, 0.9, 21.406], [1.876, 8.595, 13.969], [2.542, 7.707, 23.717], [1.537, 9.638, 23.466], [2.35, 9.134, 15.772], [9.019, 7.998, 16.362], [4.836, 7.931, 19.656], [9.372, 8.477, 14.321], [8.357, 4.62, 19.813], [0.556, 3.85, 14.486], [0.203, 9.442, 16.458], [8.704, 2.466, 13.242], [3.909, 6.843, 17.952], [1.152, 2.82, 16.68], [0.511, 7.186, 13.286], [8.887, 0.111, 14.395], [6.948, 4.45, 16.109], [10.072, 6.419, 15.744], [5.36, 2.383, 17.535], [10.15, 3.497, 12.991], [5.724, 10.33, 16.889], [7.09, 9.726, 19.067], [5.161, 0.557, 14.91], [4.807, 5.93, 15.694], [4.487, 9.896, 12.634], [10.087, 5.469, 20.692], [9.229, 2.535, 20.739], [1.692, 0.173, 11.438], [1.512, 4.753, 19.405], [3.466, 1.574, 13.125], [6.857, 2.916, 16.955]]}, "structure_after_r2SCAN": {"cell_angstrom": [10.5, 10.5, 31.0], "elements": "Si O O Si Si Si Si O O Si Si O Si O O O O O O Si O O Si O O O O Si O Si O Si O O O O O O Si O O O Si O Si O Si Si O Si O Si Si O O Si O O O O O O O Si O Si O O O O O O O O O O Hf O O O O O O Hf Hf O Hf Hf Hf Hf O Hf O O Hf Hf Hf O O O O O O Hf Hf O O O O O O O Hf O O Hf O O O O O Hf O Hf O O O O O O O Hf O Hf O Hf Hf O O O Hf O Hf Hf O O Ce O O O Ce O Ce Ce O O O V Ce O O O O O O O Ce O V", "tags": "1110011111001010100011011001101010001010101110000111001010011011011101011112112112111111121112112111212211211121221112212111221212211211211122111111111111111111111111111", "positions_angstrom": [[5.075, 0.852, 13.408], [3.837, 4.819, 10.68], [9.472, 5.133, 13.448], [3.596, 3.694, 6.801], [5.059, 10.08, 8.62], [6.71, 6.049, 15.825], [3.78, 5.362, 14.784], [4.733, 0.152, 18.952], [6.333, 1.7, 12.724], [7.941, 5.629, 13.217], [6.963, 6.134, 8.388], [6.933, 4.547, 8.678], [0.255, 10.066, 11.364], [4.485, 0.013, 5.41], [1.404, 2.464, 12.812], [4.47, 0.942, 7.924], [9.749, 0.187, 12.459], [0.477, 1.61, 8.068], [4.698, 9.013, 7.473], [1.615, 8.083, 7.259], [5.907, 5.956, 11.403], [10.268, 5.808, 9.526], [4.222, 6.594, 6.753], [10.316, 3.802, 11.37], [7.809, 3.258, 11.004], [10.227, 4.294, 7.41], [6.672, 10.283, 8.787], [4.8, 8.935, 11.444], [4.142, 5.564, 13.224], [5.058, 1.201, 6.407], [6.992, 4.3, 13.172], [3.952, 9.093, 6.009], [10.117, 10.455, 9.911], [4.401, 7.62, 5.473], [2.312, 8.982, 6.05], [0.42, 6.954, 7.187], [0.238, 1.304, 15.104], [8.428, 6.353, 7.685], [4.118, 3.422, 9.908], [5.656, 6.439, 7.496], [0.437, 8.488, 11.634], [4.059, 3.789, 8.348], [2.478, 1.632, 11.9], [3.177, 2.304, 10.625], [7.089, 3.194, 9.563], [4.502, 2.638, 5.956], [7.608, 0.792, 7.888], [0.862, 3.185, 7.885], [8.03, 2.126, 8.76], [6.955, 7.141, 11.122], [7.412, 7.066, 16.842], [0.727, 4.855, 10.437], [9.959, 5.845, 7.926], [2.048, 3.235, 6.784], [8.232, 6.624, 11.949], [10.395, 0.1, 8.321], [7.084, 7.229, 9.544], [1.39, 3.783, 9.311], [3.802, 5.15, 6.152], [7.938, 9.63, 16.141], [4.448, 9.677, 10.045], [8.996, 0.065, 7.459], [2.353, 8.013, 17.343], [4.318, 5.976, 11.702], [0.916, 9.347, 8.06], [7.409, 2.89, 12.515], [5.596, 2.743, 10.012], [6.38, 8.56, 11.586], [6.688, 1.162, 6.572], [1.442, 5.693, 11.601], [2.917, 7.122, 7.668], [7.272, 6.52, 14.361], [2.383, 6.134, 15.035], [1.762, 3.675, 21.201], [5.472, 5.249, 18.584], [7.154, 0.371, 25.662], [5.202, 3.552, 19.626], [9.853, 8.087, 18.543], [9.084, 6.147, 24.022], [7.708, 1.751, 16.092], [1.11, 8.798, 20.943], [10.348, 4.107, 23.281], [7.663, 6.572, 19.994], [8.552, 1.173, 19.857], [1.057, 4.995, 16.43], [4.138, 5.063, 20.756], [3.146, 1.081, 20.003], [5.611, 6.547, 21.138], [0.521, 2.469, 22.283], [5.682, 5.947, 24.532], [1.866, 10.585, 18.714], [6.065, 2.325, 22.6], [2.481, 7.003, 19.556], [3.995, 9.539, 24.49], [5.817, 9.928, 20.588], [10.736, 6.049, 22.756], [8.021, 7.725, 23.316], [4.144, 10.456, 21.56], [4.585, 8.922, 16.463], [2.665, 0.697, 15.924], [7.066, 4.949, 25.506], [3.321, 2.834, 19.103], [0.786, 7.648, 23.786], [5.914, 9.99, 24.472], [1.294, 8.584, 19.062], [6.963, 8.502, 21.574], [7.828, 2.814, 23.573], [6.738, 6.161, 22.772], [4.369, 2.55, 21.42], [10.569, 4.86, 18.182], [2.406, 2.61, 23.407], [9.49, 7.702, 21.878], [3.158, 0.682, 23.235], [6.48, 8.018, 24.642], [6.6, 1.472, 20.542], [8.57, 8.388, 20.15], [7.995, 3.059, 18.495], [6.8, 0.403, 22.855], [5.04, 4.234, 23.509], [9.641, 1.018, 18.212], [3.928, 6.679, 25.034], [3.323, 4.16, 22.546], [4.322, 7.405, 22.38], [0.749, 0.985, 17.189], [8.963, 9.405, 23.934], [10.307, 0.939, 23.377], [3.91, 7.562, 11.507], [9.319, 2.534, 25.612], [2.707, 5.298, 17.521], [2.255, 5.773, 23.0], [4.875, 1.425, 24.059], [2.177, 2.361, 14.88], [3.563, 3.786, 15.053], [8.596, 1.063, 24.493], [9.308, 10.206, 20.956], [10.63, 9.464, 22.636], [8.721, 4.19, 24.707], [6.711, 4.098, 20.91], [1.767, 1.006, 21.472], [2.102, 8.673, 14.02], [2.878, 7.806, 23.79], [1.873, 9.737, 23.538], [2.604, 9.218, 15.822], [9.29, 8.048, 16.469], [5.19, 8.024, 19.71], [9.628, 8.528, 14.405], [8.69, 4.721, 19.913], [0.726, 3.948, 14.541], [0.472, 9.537, 16.502], [8.853, 2.56, 13.298], [4.227, 6.954, 18.016], [1.394, 2.902, 16.724], [0.756, 7.249, 13.347], [9.112, 0.142, 14.49], [7.188, 4.517, 16.097], [10.318, 6.48, 15.839], [5.652, 2.442, 17.608], [10.312, 3.56, 13.087], [5.987, 10.421, 16.997], [7.414, 9.839, 19.144], [5.417, 0.632, 14.928], [5.044, 6.013, 15.694], [4.666, 9.983, 12.644], [10.44, 5.581, 20.772], [9.541, 2.647, 20.815], [1.765, 0.267, 11.471], [1.86, 4.905, 19.538], [3.612, 1.625, 13.152], [7.13, 3.002, 17.003]]}, "run_times": ["melt and quench of 2 cells with the learned potential PET-MAD, 64 runs (169 atoms): 2,076 to 7,426 s each on 4 vCPUs (AMD EPYC, Intel Xeon).", "r²SCAN relaxation, 126 runs (169 atoms): 527 to 4,284 s each on 16 vCPUs (AMD EPYC, Intel Xeon).", "HSE06 single point, 4 runs (169 atoms): 1,064 to 1,341 s each on 16 vCPUs (AMD EPYC, Intel Xeon).", "r²SCAN relaxation, with no result as it passed its time limit: 21,604 s on 16 vCPUs (Intel Xeon)."]}